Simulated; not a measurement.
{"formula": "SbAsTeSe2", "space_group": "R3m", "property": "point defect", "of": {"defect": "F on Se's site", "site": ["Se", "3a", 0, 0, 0.3875]}, "method": {"name": "HSE06 supercell at one k-point, with the atoms held where r²SCAN+rVV10 left them after a search in PBEsol, and corrected for its size", "program": "VASP 6.6.1, with our DFT code for the band gap and the permittivities, and pydefect 0.10.1 for the correction"}, "notes": ["Only the nearest neighbours are listed, so longer bonds may be left out.", "A shallow level's depth isn't the hybrid's own, since the model takes its mass and permittivity from the study in r²SCAN.", "The remaining notes are on the crystal's structure and ground state.", "The ground state's two gaps alone don't show whether spin–orbit coupling has inverted the bands.", "Without spin–orbit coupling, a narrow gap in r²SCAN+rVV10 of a compound of Sb, Te, Hg or Tl can be too wide as well as too narrow.", "With spin–orbit coupling a gap in r²SCAN+rVV10 is usually too narrow, unless the bands are inverted, so it needn't be nearer the real one than the gap without."], "caution": "Some of these results are doubtful; see the notes after them.", "structure": {"cell": {"a": 3.994, "c": 29.117}, "sites": [["Sb", "3a", 0, 0, 0], ["As", "3a", 0, 0, 0.2115], ["Te", "3a", 0, 0, 0.8235], ["Se", "3a", 0, 0, 0.3875], ["Se", "3a", 0, 0, 0.6035]], "relaxed_in": "r²SCAN+rVV10", "starting_structure": "a calculated one, made by putting other elements into a structure from the Materials Project or the Crystallography Open Database and relaxing it with the learned potential PET-OMat"}, "values": {"host_band_gap_eV": 0.48, "stable_charges": [1, 0], "transition_levels": [{"charges": "+1/0", "above_valence_band_eV": 0.48, "below_conduction_band_eV": 0.0, "kind": "shallow donor"}]}, "ground_state": {"method": "r²SCAN+rVV10", "program": "our DFT code", "energy_above_hull_meV_per_atom": 6, "magnetic_order": "none"}, "notes_on_the_results": {"notes": ["Charges from +1 to −1 were calculated, in a supercell of 50 atoms whose images lie 10.6 Å apart. There, at one mean-value k-point, away from Γ, VASP relaxed 13 defect structures with PBEsol, and then, with r²SCAN+rVV10, the best at each charge that the defect held. A relaxation stops, often at its first step in the second functional, once it is predicted to gain under 4 meV more in the first or 8 meV in the second, and that gain is counted. One that runs out of steps may have up to 50 meV left. The size correction (after Kumagai and Oba) uses a static permittivity of 20 to over 200 by axis, from our DFT code's perturbation theory with r²SCAN. That functional gives this crystal a direct gap of only 0.30 eV, so the permittivity is a rough one, from a coarse k-mesh that avoids the points of high symmetry. Of two sites it is on the one that is lowest at a charge of +1, by 0.07 eV in PBEsol. Its other charges were started only there, and on another site its levels may differ.", "VASP then ran HSE06 on three of the defect's structures and on the perfect cell, with the atoms held. Those are the states that were stable in r²SCAN or might become so, and the hybrid hasn't tested any other charge. The valence-band top is the perfect cell's highest level, moved by r²SCAN's step from its k-point to the true top, and the gap of 0.5 eV is HSE06's by our DFT code. These values leave out spin–orbit coupling, which narrows the ground state's gap by 0.13 eV.", "As the Fermi level rises through the gap, the defect's charge goes from +1 to 0. (+1/0) is shallow: no deeper state of its electron was found, and a hydrogen-like model with a calculated band mass of 0.14 free-electron masses binds it by under 0.01 eV. No negative state was found to be stable in the gap (though the crossing (+1/−1) lies only 0.16 eV inside the conduction band).", "Counting from the valence-band top, the study from r²SCAN+rVV10's energies, in the same gap, has (+1/0) shallow, under 0.01 eV from the conduction-band bottom by a hydrogen-like model.", "At a charge of +1, it has 3 Sb at 2.08 to 2.94 Å, where Se had 3 Sb at 2.79 Å, and lies 0.7 Å off the site.", "In HSE06 some of the charge is in a band at a charge of 0, so that state is left out.", "At a charge of −1 the extra electrons spread widely from each of the search's usual starting structures that settled in PBEsol, whose conduction band lies too low. So four distorted starting structures were relaxed again at a k-point where that band lies 0.41 eV higher. The lowest structure that kept those electrons localised was relaxed in r²SCAN+rVV10 at the usual k-point, and kept them there too.", "These further numbers aren't settled. A state at a charge of 0 isn't counted, since some of the charge is in a band. If it is counted, then by HSE06's own states, at +1, 0 and −1, (+1/0) lies 0.22 eV inside the conduction band. The energy of so spread an electron depends on the cell. At its one k-point, the perfect crystal's lowest empty level lies 0.35 eV above the conduction-band bottom, and the electron gains up to 0.10 eV by exchange with itself."], "on_the_method": {"known_error": "Twenty donors' levels were 0.13 eV from measured ones on average, but the eight deeper than 0.1 eV were 0.3 off and the worst 1.2."}}, "run_times": {"this_property": ["Our DFT code, r²SCAN single point, 2 runs (5 atoms): 6 s (100 k-points) and 8 s (392 k-points) on 4 vCPUs (AMD EPYC).", "Our DFT code, r²SCAN single point with band energies, 3 runs (5 atoms, 200 k-points): from 6 s (bands at 3 k-points) to 18 s (bands at 104 k-points) on 4 vCPUs (AMD EPYC), summing to 32 s.", "Our DFT code, HSE06 single point with band energies (5 atoms, 121 k-points, bands at 6 k-points): 71 s on 16 vCPUs (Intel Xeon).", "Our DFT code, r²SCAN single point with band energies (5 atoms, 169 k-points, bands at 4 k-points): 5 s on 4 vCPUs (AMD EPYC 9R45).", "Our DFT code, r²SCAN DFPT permittivity and Born charges with their ground state (5 atoms, 100 k-points): 3.9 min on 4 vCPUs (AMD EPYC 9R45).", "Our DFT code, r²SCAN DFPT Γ-point phonons with their ground state (5 atoms, 100 k-points): 17 min on 4 vCPUs (Intel Xeon Platinum 8375C).", "pydefect, finite-size charge corrections, 14 runs: 2 to 4 s each on 4 vCPUs (AMD EPYC), summing to 39 s.", "Its runs, timed or not, include those on the perfect crystal, and the semilocal search for the defect's structures."]}}